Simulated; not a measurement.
{"formula": "AlAs", "space_group": "F-43m", "property": "point defect", "of": {"defect": "Ti on Al's site"}, "method": {"name": "DD-RSH-CAM supercell at one k-point, with the atoms relaxed from where r²SCAN left them after a search in PBEsol, and corrected for its size, with r²SCAN's changes of energy in a larger supercell of 128 atoms", "program": "Our DFT code for the hybrid's energies, with VASP 6.6.1 for the search and the defect's orbitals, our DFT code for the band gap and the permittivities, and pydefect 0.10.1 for the correction", "known_error": "Seventeen donors' levels were 0.19 eV from measured ones on average, but the six deeper than 0.1 eV were 0.4 off and the worst 1.7; those tests had no larger supercell and no relaxation in the hybrid. Those checks against measurement, and any on this hybrid's levels in the notes, took its energies from VASP, and weren't repeated with our DFT code's, which are used here."}, "notes": ["Where Ti has a partly filled d or f shell, its levels are less sure, since its starting structures and spins are r²SCAN's, and a hybrid too can misplace such a shell.", "Each charge's spin was chosen in PBEsol, at a k-point that splits degenerate levels, so a higher one may be the true one. Only the nearest neighbours are listed, so longer bonds may be left out.", "The remaining notes are on the crystal's structure and ground state.", "The gap in r²SCAN is typically 20 to 30% too narrow, by our tests."], "structure": {"cell": {"a": 5.678}, "sites": [["Al", "4a", 0, 0, 0], ["As", "4c", 0.25, 0.25, 0.25]], "relaxed_in": "r²SCAN", "starting_structure": "a measured one from the Crystallography Open Database"}, "values": {"host_band_gap_eV": 2.25, "stable_charges": [1, 0, -1], "transition_levels": [{"charges": "+1/0", "above_valence_band_eV": 0.53, "below_conduction_band_eV": 1.71}, {"charges": "0/-1", "above_valence_band_eV": 1.76, "below_conduction_band_eV": 0.49}], "capture_of_a_carrier": {"charge_before": 1, "captures": "electron", "zero_phonon_line_eV": 1.71, "relaxation_energy_eV": 0.2, "mean_phonon_energy_meV": 39, "huang_rhys_factor": null, "classical_barrier_to_nonradiative_capture_eV": null, "emission_peak_if_radiative_eV": 1.51, "emission_width_at_300_K_eV": 0.26}}, "ground_state": {"method": "r²SCAN", "program": "our DFT code", "energy_above_hull_meV_per_atom": 0, "magnetic_order": "none"}, "notes_on_the_results": {"notes": ["Charges from +1 to −3 were calculated, in a supercell of 54 atoms whose images lie 12.0 Å apart. There, at one mean-value k-point, away from Γ, VASP relaxed 16 defect structures with PBEsol, and then, with r²SCAN, the best at each charge that the defect held. A relaxation stops, often at its first step in the second functional, once it is predicted to gain under 4 meV more in the first or 8 meV in the second, and that gain is counted. One that runs out of steps may have up to 50 meV left. The size correction (after Kumagai and Oba) uses a static permittivity of 10.2.", "VASP then relaxed the perfect cell and four of the defect's structures in DD-RSH-CAM, on the same lattice. The perfect cell's atoms hardly moved. The valence-band top is the perfect cell's highest level, moved by r²SCAN's step from its k-point to the true top, and the gap of 2.2 eV is DD-RSH-CAM's by our DFT code. DD-RSH-CAM's share of exact exchange falls from 100% at short range to 12% at long range, which is the inverse of the crystal's electronic permittivity, and is half way between at 0.4 Å. Our DFT code then relaxed each of VASP's DD-RSH-CAM supercells further, with its own PAW files, starting from VASP's spins, and sought no other spin. The hybrid's structures, energies and forces, the potentials for its size corrections and the perfect cell's moves, gain and levels are all our DFT code's. VASP's runs give only the shapes and heights of the defect's orbitals, which decide whether a state counts, and the atoms' shares of the spin.", "With r²SCAN, VASP also relaxed the states that are stable or nearly so in a larger supercell, of 128 atoms whose images lie 16.1 Å apart, and corrected them likewise. That changed their energies by +0.01 eV at +1, +0.01 eV at 0 and −0.03 eV at −1. DD-RSH-CAM wasn't run in that cell, and its energies at those charges are given the same changes.", "As the Fermi level rises through the gap, the defect's charge goes from +1 to 0, then −1. (+1/0) lies 0.53 eV above the valence-band top and 1.71 eV below the conduction-band bottom. (0/−1) lies 1.76 eV above the valence-band top and 0.49 eV below the conduction-band bottom.", "Counting from the valence-band top, the study from r²SCAN's energies, in HSE06's gap of 2.1 eV, has (+1/0) at 1.01 eV; (0/−1) at 1.82 eV. That puts (+1/0) 1.08 eV and (0/−1) 0.28 eV below HSE06's conduction-band bottom.", "At a charge of +1, it has 4 As at 2.48 Å, where Al had 4 As at 2.46 Å. At a charge of 0, with one unpaired electron and 92% of the atoms' spin on one Ti, it has 4 As at 2.53 Å, where Al had 4 As at 2.46 Å. At a charge of −1, with two unpaired electrons and 93% of the atoms' spin on one Ti, it has 4 As at 2.56 Å, where Al had 4 As at 2.46 Å.", "In DD-RSH-CAM some of the charge is in a band at a charge of −3, so that state is left out.", "At a charge of +1 the defect can capture an electron from the conduction-band bottom, which frees 1.71 eV. The atoms then move, and give 0.20 eV to phonons, so the emission peaks at 1.51 eV. Of that relaxation, 0.04 eV is the correction for the cell's size, mostly for the ions' polarisation beyond it. The motion and its forces are only those within the cell. By the forces that set off that motion, the phonons' mean energy is 39 meV. That makes the band 0.21 eV wide at half its height in the cold, and 0.26 eV at 300 K. The classical barrier to capture and the Huang–Rhys factor are too sensitive to the small forces that were left on the initial structure to be given. Any error in DD-RSH-CAM's gap passes into these energies. Stiff modes rule the phonons' mean energy, so a Huang–Rhys factor made from it would be a lower bound. This hybrid's light wasn't checked against measurement."]}, "run_times": {"this_property": ["Our DFT code, r²SCAN DFPT permittivity and Born charges with their ground state (2 atoms, 7×7×7 k-mesh, 7×7×7 k-mesh for the density and further k-points of its own for the field's response): 5 s on 4 vCPUs (Intel Xeon 6975P-C).", "Our DFT code, RPA@r²SCAN dielectric matrix at one q-point with its ground state (2 atoms, 2×2×2 k-mesh, 411 empty bands, 150 eV screening cutoff): 2 s on 4 vCPUs (AMD EPYC).", "Our DFT code, DD-RSH-CAM single point (2 atoms, 6×6×6 k-mesh): 5 s on 16 vCPUs (AMD EPYC).", "Our DFT code, DD-RSH-CAM's screened stand-in single point with band energies (2 atoms, 6×6×6 k-mesh, bands at 1 k-point): 7 s on 16 vCPUs (AMD EPYC).", "Our DFT code, r²SCAN single point (2 atoms, 6×6×6 k-mesh): 4 s on 4 vCPUs (AMD EPYC).", "Our DFT code, HSE06 single point with band energies (2 atoms, 6×6×6 k-mesh, bands at 1 k-point): 5 s on 16 vCPUs (AMD EPYC).", "Our DFT code, r²SCAN single point with band energies (2 atoms, 7×7×7 k-mesh, bands at 4 k-points): 5 s on 4 vCPUs (AMD EPYC).", "Our DFT code, r²SCAN DFPT Γ-point phonons, permittivity and Born charges with their ground state (2 atoms, 7×7×7 k-mesh, 7×7×7 k-mesh for the density and further k-points of its own for the field's response): 6 s on 4 vCPUs (AMD EPYC).", "pydefect, finite-size charge corrections, 26 runs: 2 to 4 s each on 4 vCPUs, summing to 56 s.", "Our DFT code, DD-RSH-CAM single point of a supercell, 2 runs (54 atoms, 1 k-point): 78 s and 6.4 min (spin-polarised) on 4 vCPUs (Intel Xeon).", "Our DFT code, DD-RSH-CAM further relaxation of a supercell's atoms, 5 runs (54 atoms, 1 k-point): from 2.5 min (1 step) to 32 min (spin-polarised, 3 steps) on 4 vCPUs (Intel Xeon), summing to 64 min.", "Its runs, timed or not, include those on the perfect crystal, and the semilocal search for the defect's structures."]}}